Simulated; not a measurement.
{"compound": "Zr(C16H25NSi)(NMe2)2", "formula": "C20H37N3SiZr", "g_per_mol": 438.8, "ligands_with_charges_guessed_from_their_bond_lengths": {"C16H25NSi": "CC(C)(C)[N-][Si](C)(C)[c-]1cc2c(c1)C1CCC2C1, bound by 5 C and 1 N", "NMe2": "C[N-]C, bound by 1 N"}, "crystal": "The start is a measured structure (at 150 K, Gallucci et al., 2003, doi:10.1107/S0108270103003172; COD 2013268). Some of its sites were disordered, and only one of each was kept. As it's used here, it's in Pbca and is made of molecules, with 8 C20H37N3SiZr in a primitive cell.", "method": "Plane-wave PAW DFT in VASP 6.6.1, at 520 eV, without spin–orbit coupling. rev-vdW-DF2 relaxed the crystal, with its cell and in its starting symmetry unless a mode at Γ proved clearly unstable, and the free molecule. r²SCAN-D4, r²SCAN+rVV10 and, in all but the dearest crystals, PBE0-D4 are single points on those structures. The compound is taken to stay this crystal and to evaporate whole: melting, other crystal forms, the loss of a ligand and decomposition weren't calculated, so a value doesn't show that it can be sublimed. Each molecule is in a cube that keeps it over 9 Å from its images, with a dipole correction. The crystal's k-mesh is 2×1×1 for its energies, in a primitive cell of 10.5×15.0×28.5 Å, and repeats over at least 10.5 Å for its relaxation. PBE0's exact exchange is cut off at 7 Å in both phases. No larger or smaller molecule was tried in the vapour. Its vibrations weren't calculated, so it has no vapour pressure, and the crystal's stability is untested.", "known_errors": ["In a check against measurements, rev-vdW-DF2 met our marks for enthalpies and temperatures, but missed our mark for changes between like compounds. They're mostly halides, carbonyls, cyclopentadienyls and β-diketonates, with no amide or alkoxide. Some vibrations, single points and gases' shapes were redone after its first scores.", "On 69 measured crystals the enthalpy's mean error was 13% in rev-vdW-DF2, 13% in r²SCAN-D4, 19% in r²SCAN+rVV10 and 11% in PBE0-D4, with biases of +8%, +3%, +17% and +3%. Part of that is the measurements', as two of one compound differ by 13% on average, in the 39 that have several. In rev-vdW-DF2 the change between 92 like pairs was off by 14 kJ/mol (81% of its mean size), with the right sign in 40 of the 53 changes of 10 kJ/mol or more.", "On 29, the kelvins at which a measured pressure is reached were off by 8%, 12%, 8% and 12%, in that order of methods, and the pressures by a mean 1.0, 1.6, 1.0 and 1.7 powers of ten. For the 16 metal-organics, hypothetical packings included, log10 of the calculated pressure over the measured one averaged +1.2, +1.9, +0.1 and +2.4, and 9 M(acac)3's entropies of sublimation were 12 to 20% too high, which r²SCAN+rVV10's high enthalpies offset.", "Hypothetical packings were off by 24% in 25 enthalpies and 15% in 6 temperatures, in rev-vdW-DF2. The worst temperature, ZrBr4's, was off by -44%.", "A second DFT program, our DFT code, repeated 44 early crystals' static energies on the same structures. It differed by a mean 1.5% in r²SCAN+rVV10, but was always lower in rev-vdW-DF2: by 4 to 7% for compounds with carbon, and by up to 18% for halides.", "In small crystals, 680 eV (six tested) or finer grids (five) moved the static energies by 0.6% at most. Another 3 Å on the least vacuum and the mesh's least repeat (eleven) moved them by up to 0.3%, or 2% in SbI3. A larger cell for the vibrations moved six crystals' entropies by up to 1.6%, and their lowest optical modes by up to 7%, but in 39 whose first cell had forces of over 0.04 eV/Å it moved the entropy by up to 6%, and in 17 of those a low mode by 10 to 58%. ", "For a random 30 early molecules of over 35 atoms, a longer search of the gas's shapes, from another seed, gained at most 0.6 kJ/mol (0.3% of the static energy). "], "spin": {"net_unpaired_electrons": "0", "about": "No other spin of the crystal's own molecule was calculated."}, "sublimation": [{"change": "Zr(C16H25NSi)(NMe2)2, crystal → Zr(C16H25NSi)(NMe2)2, gas", "static_energy_kJ_per_mol": {"rev-vdW-DF2": 128.5, "r²SCAN-D4": 110.7, "r²SCAN+rVV10": 131.2, "PBE0-D4": 105.6, "range": "25.6 kJ/mol, 22% of their mean size"}, "enthalpy_at_298_K_kJ_per_mol_guessed_as_2RT_less": {"rev-vdW-DF2": 123.6, "r²SCAN-D4": 105.7, "r²SCAN+rVV10": 126.3, "PBE0-D4": 100.7, "range": "25.6 kJ/mol, 22% of their mean size"}}], "parts_of_the_first_static_energy_kJ_per_mol": {"parting_the_rigid_molecules_in_rev-vdW-DF2": 131.4, "their_relaxing_in_the_gas_in_rev-vdW-DF2": -2.9, "the_D4_term_of_r²SCAN-D4": 79.9, "the_D4_term_of_PBE0-D4": 123.7}, "in_rev-vdW-DF2": {"mean_bonds_Å": {"measured": {"Zr–N": 2.071, "Zr–C": 2.54}, "relaxed_crystal": {"Zr–N": 2.086, "Zr–C": 2.553}, "gas": {"Zr–N": 2.089, "Zr–C": 2.547}}, "crystal": {"density_g_per_cm3": 1.301, "short_contacts_between_molecules_Å": {"C···H": 2.75, "H···H": 2.25, "C···C": 3.49}, "space_group": "Pbca", "hall_symbol": "-P 2ac 2ab", "cell_Å_and_degrees": [10.464, 15.025, 28.505, 90.0, 90.0, 90.0], "fractional_sites": "Zr 0.0261 0.6206 0.6200; Si 0.7501 0.5582 0.6278; N 0.1953 0.5544 0.6039; N 0.0665 0.7101 0.6732; N 0.8983 0.5309 0.6518; C 0.2066 0.4871 0.5676; C 0.3170 0.5705 0.6269; C 0.9934 0.7284 0.7153; C 0.1581 0.7803 0.6633; C 0.0528 0.4752 0.7104; C 0.9489 0.3709 0.6541; C 0.8206 0.4417 0.7189; C 0.0180 0.7495 0.4604; C 0.9926 0.8351 0.4900; C 0.1655 0.7548 0.5242; C 0.0867 0.6857 0.4958; C 0.0482 0.8114 0.5393; C 0.9290 0.4559 0.6834; C 0.6424 0.6223 0.6684; C 0.6560 0.4643 0.6009; C 0.8972 0.5956 0.5447; C 0.8553 0.7236 0.5878; C 0.9873 0.6608 0.5319; C 0.9625 0.7395 0.5587; C 0.8161 0.6327 0.5809; H 0.1140 0.4755 0.5502; H 0.2383 0.4223 0.5824; H 0.2771 0.5058 0.5400; H 0.3070 0.6199 0.6552; H 0.3903 0.5953 0.6018; H 0.3562 0.5086 0.6428; H 0.9246 0.6745 0.7221; H 0.9390 0.7919 0.7124; H 0.0565 0.7346 0.7465; H 0.2091 0.7682 0.6299; H 0.2322 0.7851 0.6911; H 0.1118 0.8469 0.6606; H 0.1339 0.4837 0.6861; H 0.0757 0.4196 0.7342; H 0.0433 0.5363 0.7315; H 0.0266 0.3813 0.6286; H 0.8616 0.3536 0.6345; H 0.9743 0.3138 0.6766; H 0.8433 0.3866 0.7431; H 0.7302 0.4249 0.7010; H 0.8049 0.5023 0.7399; H 0.0823 0.7640 0.4308; H 0.9301 0.7195 0.4463; H 0.8907 0.8529 0.4920; H 0.0450 0.8924 0.4754; H 0.2165 0.7240 0.5539; H 0.2331 0.7924 0.5021; H 0.1406 0.6314 0.4792; H 0.0669 0.8691 0.5618; H 0.6014 0.5792 0.6958; H 0.5624 0.6526 0.6489; H 0.6953 0.6763 0.6861; H 0.5744 0.4925 0.5813; H 0.6166 0.4186 0.6275; H 0.7133 0.4246 0.5761; H 0.8924 0.5268 0.5325; H 0.8152 0.7686 0.6139"}, "gas": {"Zr(C16H25NSi)(NMe2)2": {"search": "The learned potential OrbMol-v2 relaxed 32 shaken starts, with any groups turned, and no other isomer tried. DFT relaxed the shape that it has in the crystal's start, and the potential's lowest. They ended within 0.3 kJ/mol.", "ligand_atoms_at_bonding_distance": "Zr has 5 C and 3 N", "dipole_D": 1.43, "structure_Å": "Zr -0.047 -0.289 0.471; Si 1.726 1.812 -0.835; N -1.691 -0.188 1.755; N 1.064 -1.941 1.036; N 1.304 1.301 0.779; C -2.877 0.635 1.609; C -1.795 -1.035 2.935; C 2.503 -2.078 1.141; C 0.407 -3.236 0.975; C 1.479 0.954 3.215; C 0.785 3.172 2.304; C 3.156 2.377 2.027; C -3.188 -1.054 -3.269; C -2.172 -2.211 -3.532; C -2.779 -2.217 -1.223; C -3.040 -0.777 -1.738; C -1.539 -2.470 -2.127; C 1.680 1.943 2.056; C 3.464 1.341 -1.384; C 1.439 3.633 -1.224; C -0.960 1.037 -1.523; C 0.562 -0.664 -1.949; C -1.664 -0.181 -1.578; C -0.727 -1.233 -1.827; C 0.446 0.751 -1.707; H -2.801 1.284 0.724; H -3.026 1.290 2.494; H -3.797 0.020 1.506; H -0.892 -1.654 3.057; H -2.675 -1.712 2.878; H -1.914 -0.431 3.860; H 2.981 -1.087 1.160; H 2.928 -2.648 0.285; H 2.792 -2.622 2.065; H -0.686 -3.124 0.862; H 0.578 -3.822 1.902; H 0.771 -3.852 0.124; H 0.423 0.643 3.276; H 1.746 1.422 4.177; H 2.101 0.056 3.082; H -0.273 2.864 2.320; H 0.914 3.922 1.510; H 1.024 3.647 3.270; H 3.448 2.827 2.990; H 3.335 3.126 1.240; H 3.810 1.511 1.837; H -4.218 -1.371 -3.496; H -2.971 -0.156 -3.865; H -1.407 -1.944 -4.275; H -2.687 -3.118 -3.887; H -2.552 -2.241 -0.146; H -3.611 -2.906 -1.444; H -3.882 -0.234 -1.288; H -1.039 -3.442 -2.024; H 4.234 1.922 -0.854; H 3.587 1.526 -2.464; H 3.664 0.274 -1.198; H 1.595 3.805 -2.302; H 2.134 4.290 -0.677; H 0.413 3.946 -0.975; H -1.368 2.024 -1.300; H 1.501 -1.201 -2.094"}}}, "run_times": ["r²SCAN single point on a molecule, to choose its spin, in VASP (62 atoms): 74 s on 16 vCPUs (AMD EPYC).", "rev-vdW-DF2 relaxation of a crystal and its cell in VASP (496 atoms): 6,666 s on 32 vCPUs (AMD EPYC).", "single points on a crystal, up to r²SCAN+rVV10, in VASP (496 atoms): 3,081 s on 32 vCPUs (AMD EPYC).", "single points on a crystal, up to PBE0, in VASP (496 atoms): 17,535 s on 32 vCPUs (AMD EPYC).", "rev-vdW-DF2 single point on a molecule in its crystal's shape, in VASP (62 atoms): 203 s on 16 vCPUs (Intel Xeon).", "a search of a molecule's shapes, with the learned potential OrbMol-v2 (62 atoms): 280 s on 8 vCPUs (AMD EPYC).", "rev-vdW-DF2 relaxation of a molecule in VASP, 2 runs (62 atoms): 758 to 1,026 s each on 16 vCPUs (AMD EPYC).", "single points on a molecule, up to r²SCAN+rVV10, in VASP (62 atoms): 692 s on 16 vCPUs (AMD EPYC).", "single points on a molecule, up to PBE0, in VASP (62 atoms): 423 s on 16 vCPUs (AMD EPYC)."]}